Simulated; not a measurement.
{"material": "amorphous As₃₁Ge₁₇Se₂₉Te₂₃", "nominal_atomic_percent": {"As": 31.0, "Ge": 17.0, "Se": 29.0, "Te": 23.0}, "how_its_cells_were_made": "A learned potential (a NEP) cooled 6 melts of about 100 atoms (starting temperature 1200 K) at 0.7 K/ps, under 0.3 GPa, and another, PET-MAD, annealed them. VASP, in r²SCAN+rVV10 without spin, then relaxed each glass's atoms and volume at 0 K. The melts were cooled under a load, which was chosen to bring six trial glasses near their measured densities. So fast a quench leaves more disorder than a real glass has, and the composition may really crystallise or unmix.", "cell": "Number 1 of 6. One cell's values scatter about the glass's.", "atoms_in_the_cell": {"As": 30, "Ge": 17, "Se": 28, "Te": 22}, "structure": {"method": "A learned potential's quench, last relaxed in r²SCAN+rVV10 by our DFT code.", "cubic_cell_side_angstrom": 14.502, "positions_angstrom": {"As": [[7.47, 11.81, 9.14], [14.29, 10.07, 10.21], [5.53, 12.21, 7.61], [11.44, 6.09, 6.13], [13.1, 11.68, 11.73], [6.97, 14.2, 1.19], [5.63, 9.58, 0.34], [13.11, 14.18, 9.16], [3.33, 6.63, 1.17], [0.72, 10.53, 3.02], [11.38, 2.48, 4.44], [14.21, 12.57, 7.58], [10.91, 5.58, 1.14], [9.23, 7.58, 10.48], [12.32, 3.59, 0.66], [1.42, 11.37, 8.93], [6.67, 13.92, 6.19], [14.34, 5.9, 13.99], [1.93, 12.66, 3.16], [5.76, 3.04, 13.63], [4.39, 7.41, 12.58], [13.35, 10.89, 4.61], [14.43, 10.72, 0.67], [3.37, 0.31, 8.26], [3.63, 0.11, 0.36], [3.85, 1.59, 12.89], [5.41, 12.96, 14.19], [3.78, 4.08, 7.59], [0.07, 13.66, 11.11], [8.46, 10.99, 2.18]], "Ge": [[8.3, 4.15, 9.96], [2.8, 9.45, 12.4], [0.08, 14.22, 3.67], [1.5, 14.03, 6.79], [14.4, 14.23, 0.03], [7.92, 9.96, 5.72], [1.42, 7.74, 10.57], [12.67, 9.03, 1.09], [10.3, 3.17, 7.75], [3.36, 4.12, 1.43], [5.74, 8.51, 10.87], [14.18, 7.94, 7.76], [4.82, 5.23, 9.52], [5.7, 7.62, 4.1], [10.13, 2.53, 0.63], [3.17, 5.38, 4.58], [7.28, 1.07, 13.65]], "Se": [[12.58, 13.17, 4.38], [5.5, 5.25, 4.84], [7.91, 9.17, 11.67], [1.93, 13.14, 13.95], [2.25, 3.53, 3.43], [8.84, 12.8, 0.62], [3.29, 5.68, 11.33], [12.86, 12.53, 0.68], [13.66, 6.88, 1.6], [2.06, 5.51, 6.69], [0.66, 1.25, 5.4], [8.7, 4.97, 7.75], [9.59, 1.36, 13.15], [8.48, 5.65, 11.77], [2.58, 7.33, 3.33], [9.87, 1.53, 6.09], [13.56, 0.81, 12.57], [0.41, 7.94, 12.95], [8.73, 4.43, 0.87], [14.29, 6.27, 9.44], [3.3, 9.89, 0.34], [5.45, 2.99, 1.52], [6.02, 7.19, 8.88], [0.02, 1.26, 1.83], [10.02, 2.48, 9.99], [12.63, 9.59, 8.53], [2.66, 12.39, 5.43], [6.12, 3.23, 10.12]], "Te": [[12.66, 4.03, 7.15], [4.6, 10.8, 10.76], [5.93, 7.04, 1.39], [13.71, 7.2, 5.33], [11.23, 12.65, 10.17], [10.17, 0.9, 2.62], [1.95, 9.22, 7.52], [8.39, 7.8, 4.38], [11.47, 9.66, 3.28], [4.73, 1.19, 6.24], [5.36, 10.08, 6.14], [8.94, 12.05, 4.54], [10.48, 9.07, 14.17], [10.26, 4.88, 4.03], [2.03, 3.2, 13.88], [8.05, 14.29, 8.42], [6.36, 13.93, 11.89], [9.16, 10.15, 7.96], [2.29, 2.58, 9.11], [11.48, 8.33, 11.7], [11.9, 5.16, 13.05], [5.86, 10.99, 2.52]]}}, "density": {"method": "The volume that VASP's r²SCAN+rVV10 gave after the learned potential's quench.", "known_error": "It was about 4% under the measured density in 32 chalcogenide glasses and films.", "g_per_cm3": 4.63}, "thermal_conductivity": {"method": "Calculated by the harmonic theory of Allen and Feldman, in r²SCAN+rVV10 without spin, by our plane-wave PAW DFT code. That relaxed the cell's atoms again at its volume, to 0.003 eV/Å, and found its force constants by perturbation theory, at 300 eV and Γ. They were interpolated to 4×4×4 wavevectors, with the long-ranged forces of the Born charges. A mode's diffusivity sums its couplings to the others by the heat flux, and we gave that sum's delta function a Gaussian's standard deviation of 0.39 meV, which is four spacings of the lower half of the modes. The modes have Bose–Einstein statistics, and the structure is frozen at every temperature. Anharmonicity, the long free paths of sound waves, any electrons' heat and a film's interfaces are left out.", "known_error": "It usually reads low, and it failed its check on changes. For about 35 chalcogenide glasses and films at room temperature, it gave a median of about 0.75 of the measured value, and 0.6 to 1.15 for eight in ten. Most bulk selenides read about 0.7, as did Ge₂Sb₂Te₅, the best-measured film, while one laboratory's films and two Te-rich glasses mostly read high. It followed the changes among bulk Ge–Ga–Se glasses, but among like tellurides it did worse than assuming none. Other temperatures are unchecked, and many such glasses soften or crystallise below 600 K.", "at_300_k_w_per_m_k": 0.119, "along_x_y_and_z_at_300_k_w_per_m_k": [0.112, 0.12, 0.126], "by_temperature_w_per_m_k": {"100 K": 0.11, "150 K": 0.115, "200 K": 0.117, "250 K": 0.118, "300 K": 0.119, "400 K": 0.12, "500 K": 0.12, "600 K": 0.12}}, "dielectric_response": {"method": "Perturbation theory in r²SCAN+rVV10 by our DFT code, on one shifted k-point, with the ions' part from the harmonic modes at Γ. One soft mode can dominate that part in a cell.", "known_error": "These weren't checked against measurements, and defect levels in a quenched cell's gap can inflate them. In 99 chalcogenide cells the electronic constant was a median 6% above that of a method in VASP, and the static one 9%. In this cell, the program warned that the k-points may be too few for this response.", "electronic_dielectric_constant": 9.37, "static_dielectric_constant": 13.4, "mean_born_charges_e": {"As": 0.74, "Ge": 2.18, "Se": -1.39, "Te": -0.92}}, "run_times": ["r²SCAN+rVV10 relaxation, perturbation theory with a field and Allen–Feldman sums in our DFT code (97 atoms): 1,070 s on 16 vCPUs (AMD EPYC)."]}